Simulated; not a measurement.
{"formula": "KPrF4", "space_group": "Pnma", "property": "surface energy and band edges", "of": {"face": "(1 0 0)", "termination": "half a plane of F, with 2 F at 0.59 Å and F at 0.86 Å beneath it as cut"}, "method": {"name": "r²SCAN on a slab, with HSE06 for the band edges that are marked so", "program": "our DFT code", "known_error": "In our tests on ten faces, ionisation energies were on average 0.4 eV off in HSE06 and 0.8 in r²SCAN, and up to 1.1 and 1.7 too low (MgO), and seven faces' affinities 0.3 and 0.4 eV off on average, and up to 0.9 and 1.2; the surface energy is untested."}, "notes": ["The band edges are the crystal's own, and leave out the face's states in the gap.", "The cut leaves half of one plane on each side, and a face that ends in a whole plane can have very different values.", "The cut breaks 11.9 K–F (2.60 to 2.71 Å) and 8.5 Pr–F (2.43 to 2.48 Å) bonds per nm², for the two new faces together.", "The band edges leave out the 4f levels of Pr, which may really lie in the gap and set the ionisation energy or the affinity.", "The slab is bare and stoichiometric. A learned potential (PET-OMat) chose its cut and starting positions, from which r²SCAN relaxed it, with its middle held. A reconstruction may have been missed.", "The remaining notes are on the crystal's structure and ground state.", "Pr is calculated as trivalent, with its 4f electrons held in the core, so their moment and levels are left out. Its PAW file is pslibrary's, regenerated with an added f projector that was set by agreement with VASP.", "Pr's filled 4f level can really lie above the anions' bands, and narrow the gap greatly.", "The gap in r²SCAN is usually too narrow, unless a real 4f level lies inside it."], "caution": "Some of these results are doubtful; see the notes after them.", "values": {"surface_energy_J_per_m2": 0.63, "ionisation_energy_eV": 8.57, "electron_affinity_eV": 0.47, "ionisation_energy_hse06_eV": 9.65, "electron_affinity_hse06_eV": 0.23, "gap_at_face_eV": 6.51, "filled_surface_states_above_valence_top_eV": 0.49, "empty_surface_states_below_conduction_bottom_eV": 1.1, "tensile_surface_stress_averaged_over_directions_N_per_m": 0.8, "outer_atoms_move_out_from_slab_middle_A": {"F": -0.17}}, "structure": {"cell": {"a": 6.257, "b": 3.78, "c": 15.594}, "sites": [["K", "4c", 0.2213, 0.25, 0.203], ["Pr", "4c", 0.2517, 0.25, 0.9386], ["F", "4c", 0.0053, 0.25, 0.0593], ["F", "4c", 0.0886, 0.25, 0.8045], ["F", "4c", 0.1014, 0.25, 0.3646], ["F", "4c", 0.1373, 0.25, 0.5365]], "relaxed_in": "r²SCAN", "starting_structure": "a measured one from the Crystallography Open Database", "slab": {"atoms": 144, "thickness_A": 18.8, "surface_cell": {"a": 3.78, "b": 31.19, "gamma": 90.0}}}, "ground_state": {"method": "r²SCAN", "program": "our DFT code", "energy_above_hull_meV_per_atom": 0, "magnetic_order_without_4f_moments": "none"}, "notes_on_the_results": {"notes": ["The gap is wider than any in our tests, so the band edges may be off by more than in those.", "Another cut of this face gives 0.61 J/m².", "The remaining notes are on the crystal's structure and ground state.", "Learned potentials relaxed some other structures of this formula and put them higher, and DFT didn't calculate them, so one may still be lower."]}, "run_times": {"this_property": ["The learned potential PET-OMat, first guess at the structure, which DFT may not use (24 atoms): 7 s on 4 vCPUs (AMD EPYC).", "The learned potential PET-OMat, screening and relaxations of candidate slabs, 4 runs: from 90 s (at most 128 atoms, 1 face) to 8.4 min (at most 128 atoms, 15 faces) on 16 vCPUs (AMD EPYC), summing to 16 min.", "Our DFT code, r²SCAN relaxation in a fixed cell, 8 runs (cell with vacuum): from 9 s (24 atoms, 15 k-points, 5 steps) to 1.8 min (144 atoms, 5 k-points, 5 steps) on 16 vCPUs (Intel Xeon), summing to 6.1 min.", "Our DFT code, r²SCAN single point, 7 runs: from 29 s (24 atoms, 48 k-points) to 79 s (48 atoms, 4 k-points, cell with vacuum) on 4 vCPUs (Intel Xeon), summing to 5.5 min.", "Our DFT code, r²SCAN single point, 9 runs: from 12 s (48 atoms, 24 k-points) to 91 s (144 atoms, 6 k-points, cell with vacuum) on 16 vCPUs (Intel Xeon), summing to 6.5 min.", "Our DFT code, r²SCAN single point with band energies, 4 runs (cell with vacuum): from 61 s (48 atoms, 24 k-points, bands at 26 k-points) to 4.6 min (144 atoms, 6 k-points, bands at 15 k-points) on 16 vCPUs (Intel Xeon), summing to 9.4 min.", "Our DFT code, r²SCAN single point with band energies, 2 runs (24 atoms, bands at 1 k-point): 17 s (18 k-points) and 21 s (24 k-points) on 4 vCPUs (Intel Xeon).", "Our DFT code, HSE06 single point with band energies (24 atoms, 18 k-points, bands at 2 k-points): 2.0 min on 16 vCPUs (Intel Xeon).", "Our DFT code, HSE06 single point, 3 runs (cell with vacuum): from 2.2 min (24 atoms, 8 k-points) to 21 min (48 atoms, 4 k-points) on 16 vCPUs (Intel Xeon), summing to 32 min.", "Our DFT code, HSE06 single point (96 atoms, 4 k-points, cell with vacuum): 2.4 h on 32 vCPUs (Intel Xeon).", "Together these used 96 vCPU-hours.", "These runs were for 4 cuts of its faces together."]}}